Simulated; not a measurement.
{"formula": "ZnNi2O4", "space_group": "I4_1/amd", "property": "magnetic ground state among collinear orders", "method": {"name": "r²SCAN+U (U = 2.4 eV on Ni)", "program": "dft", "known_error": "On oxides and halides with a U in our tests, it told rightly whether a magnet has a net moment or is an antiferromagnet in 158 of 184, missed measured ordered moments by 0.3 μB on average, and gave an order to 10 of 11 that really have none. Its competing phases and elements may have used one too. Put on one zero, their energies agreed within 0.13 meV per atom in nine of ten, but about one magnetic run in fifty ended in another state."}, "notes": ["The moments are spins alone, and a site's is that within a sphere whose radius is about 0.4 of its atom's shortest bond.", "In our tests on oxides, the gap in r²SCAN with a U missed measured ones by 0.5 eV on average, and was about as often too wide as too narrow."], "caution": "Some of these results are doubtful; see the notes after them.", "structure": {"origin_choice": 2, "cell": {"a": 5.602, "c": 8.8}, "sites": [["Zn", "4a", 0, 0.75, 0.125], ["Ni", "8d", 0, 0, 0.5], ["O", "16h", 0, 0.0241, 0.2618]], "relaxed_in": "r²SCAN+U (U = 2.4 eV on Ni)", "starting_structure": "a calculated one from the Open Quantum Materials Database"}, "values": {"magnetic_order": "ferromagnetic", "kind_of_order_is_decided_in_this_method": false, "net_moment_μB_per_formula_unit": 2.0, "magnetisation_T": 0.34, "site_moments_μB": {"Ni": 0.99}, "list_of_orders": [{"order": "parallel spins", "energy_meV_per_magnetic_atom": 0}, {"order": "spins opposed in none of the Ni–Ni pairs at 2.80 Å and all at 2.96 Å", "energy_meV_per_magnetic_atom": 2.7}, {"order": "spins opposed in half of the Ni–Ni pairs at 2.80 Å and half at 2.96 Å", "energy_meV_per_magnetic_atom": 3.2}, {"order": "spins opposed in all of the Ni–Ni pairs at 2.80 Å and half at 2.96 Å", "energy_meV_per_magnetic_atom": 5.1}]}, "ground_state": {"method": "r²SCAN+U", "program": "dft", "energy_above_hull_meV_per_atom": 0}, "notes_on_the_results": {"notes": ["By their coarse meshes of k-points, the list's energies can be several meV off.", "The magnetic order is undecided, since the lowest states are too close to rank with confidence. One of them has opposed spins and no net moment, and the values are for another.", "This is the lowest state found from ten collinear starts. The list's distances and energies, per Ni, are from rougher runs with fewer k-points, on the structure relaxed from parallel spins. With the two compared states relaxed and with the full k-points, the best other state lies 2.4 meV per Ni higher. The list leaves out further states, from +5.7 up.", "The electrons with a U may settle in several states, and this is the lowest that a search found in this cell."]}}